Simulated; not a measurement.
{"formula": "Ta4AuC3", "space_group": "P6_3/mmc", "property": "orbital make-up of the electronic states", "method": {"name": "r²SCAN, with Löwdin's projections of the states", "program": "our DFT code", "known_error": "In our tests on 61 crystals, our DFT code and VASP agreed within 0.05 eV on a centre and 1 point on a share nine times in ten, but another choice of orbitals often changes a share by 10 to 60% of itself, and typically moves a centre by 0.1 eV, or by 0.3 for an early metal's d and 0.7 for a metal's p."}, "notes": ["Our DFT code projects the states on free atoms' orbitals, made orthogonal by Löwdin's method, and our own script averages over energy, so counts and shares are approximate.", "A shell's centre is the mean energy of the middle 80% of its filled states, over all its element's atoms, and its marks are the means around their 10% and 90% points. Its count includes its share of the bonds, so a formally empty shell has one too.", "Energies are from the Fermi level, and states are counted down to −12 eV, or −17 for Ta 5d and C 2p. A shell may have gaps between its marks, so its centre is a mean and needn't be a level. Weight in a distant band can pull a mark far out, and the centre too.", "Densities of states are of both spins, and are converged to about 5%, except beside narrow peaks and in dips. Those at the Fermi level are averaged over about 0.1 eV, so beside a steep edge they take in its tail.", "The rest of the states lies in shells that aren't named, such as most elements' outer s, or in no orbital, as between the atoms. Most metals' empty p shells aren't projected on, so their neighbours' counts and shares take in part of that weight.", "These states are calculated without spin–orbit coupling, which would split Au 5d and Ta 5d."], "values": {"filled_shells": {"Ta 5d": {"electrons_per_atom": 3.8, "centre_eV": -4.25, "lower_mark_eV": null, "upper_mark_eV": -0.8}, "Au 5d": {"electrons_per_atom": 9.5, "centre_eV": -4.97, "lower_mark_eV": -6.2, "upper_mark_eV": -3.1}, "C 2p": {"electrons_per_atom": 3.4, "centre_eV": -5.11, "lower_mark_eV": -7.3, "upper_mark_eV": -2.5}}, "states_at_the_fermi_level_per_eV_per_atom": 0.41, "mean_states_per_eV_per_atom_in_ranges_from_the_fermi_level": {"−1.5 to 0 eV": 0.38, "−0.3 to 0 eV": 0.31, "0 to 0.3 eV": 0.5, "0 to 1.5 eV": 0.4}, "shares_at_the_fermi_level_percent": {"Ta 5d": 73, "C 2p": 9, "Au 5d": 7, "the rest": 11}, "states_at_the_fermi_level_per_eV_per_atom_of_its_element": {"Ta 5d": 0.61, "Au 5d": 0.23, "C 2p": 0.1}}, "structure": {"cell": {"a": 3.135, "c": 24.3}, "sites": [["Ta", "4e", 0, 0, 0.1562], ["Ta", "4f", "1/3", "2/3", 0.0548], ["Au", "2c", "1/3", "2/3", 0.25], ["C", "2a", 0, 0, 0], ["C", "4f", "1/3", "2/3", 0.6077]], "relaxed_in": "r²SCAN", "starting_structure": "a calculated one from the Open Quantum Materials Database"}, "ground_state": {"method": "r²SCAN", "program": "our DFT code", "energy_above_hull_meV_per_atom": 27, "magnetic_order": "none"}, "notes_on_the_results": {"notes": ["Part of Ta 5d lies far down, among the s bands, which pull its lower mark down to −9.9 eV, so that isn't given as a value.", "Within 1.5 eV of the Fermi level the density of states, per eV and atom and averaged over about 0.1 eV, is highest (0.73) at +1.35 eV. Within 1.5 eV of the Fermi level it is lowest (0.21) at +0.50 eV."]}, "run_times": {"this_property": ["Our DFT code, r²SCAN single point with density of states (16 atoms, 507 k-points, 1,728-point k-mesh for the density of states): 26 s on 16 vCPUs (AMD EPYC)."]}}